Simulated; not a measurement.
{"formula": "La3SnO6", "space_group": "R-3", "property": "phonon spectrum", "method": {"name": "harmonic phonons by finite displacements in r²SCAN", "program": "Our DFT code for the forces and phonopy 4.13 for the interpolation, with our own scripts for the force constants and sums", "known_error": "In our tests of r²SCAN, 11 of 136 crystals with a measured structure had an imaginary mode, and in 7 crystals whose lowest mode was at 20i to 73i cm⁻¹, VASP's lay within 9 cm⁻¹ of it."}, "notes": ["The force constants are from frozen waves at 4 distinct wavevectors, on a superlattice that is at least 14 Å across.", "The LO–TO splitting is from Born charges and ε∞ found by perturbation theory in our DFT code with r²SCAN.", "The zone's boundary is listed only where a wave doubles the cell.", "The dispersion's lines are in the reciprocal axes of the conventional cell, and run from Γ up to the wave that doubles the primitive cell. A point with * is interpolated, which is least sure for the lowest branches, and can make a real mode imaginary. At ζ = 0 the longitudinal modes have their shift for that direction.", "A negative frequency is an imaginary one.", "Wavevectors q are in the reciprocal axes of the conventional cell.", "The values leave out spin–orbit coupling.", "The remaining notes are on the crystal's structure and ground state.", "The gap in r²SCAN is typically 20 to 30% too narrow, by our tests."], "caution": "Some of these results are doubtful; see the notes after them.", "values": {"has_imaginary_modes": true, "most_imaginary_frequency_cm-1": -119, "most_imaginary_at": "q = (1/2, 0, 1/2)", "highest_frequency_cm-1": 584, "optical_frequencies_at_gamma_cm-1": [-114, -114, -112, 76, 78, 78, 99, 106, 119, 119, 121, 130, 130, 139, 139, 149, 168, 168, 181, 193, 193, 197, 205, 205, 216, 216, 251, 251, 259, 259, 274, 293, 295, 308, 308, 308, 314, 314, 324, 328, 333, 333, 350, 368, 368, 397, 397, 421, 424, 434, 434, 486, 517, 517, 522, 522, 568], "frequencies_at_zone_boundary_cm-1": {"q = (1/2, 0, 1/2)": [-119, -112, -80, 54, 56, 57, 73, 85, 94, 97, 106, 106, 114, 120, 121, 125, 128, 136, 153, 159, 173, 179, 183, 190, 200, 202, 210, 218, 229, 237, 247, 262, 273, 283, 291, 300, 304, 310, 312, 316, 318, 326, 340, 342, 349, 350, 369, 378, 396, 399, 435, 443, 449, 482, 495, 514, 526, 527, 550, 574], "q = (0, 0, 3/2)": [-117, -77, -77, 63, 63, 79, 83, 83, 84, 100, 100, 103, 118, 118, 120, 148, 148, 154, 159, 159, 176, 176, 177, 183, 191, 191, 193, 205, 205, 248, 248, 266, 269, 269, 272, 293, 294, 294, 306, 306, 309, 327, 334, 334, 360, 361, 361, 386, 386, 408, 444, 444, 450, 495, 502, 502, 526, 526, 553, 584], "q = (0, 1/2, 1)": [-115, -109, -73, 63, 63, 73, 80, 83, 89, 91, 93, 94, 110, 130, 131, 136, 144, 145, 160, 166, 166, 174, 179, 183, 191, 196, 199, 208, 217, 241, 248, 263, 274, 285, 288, 293, 301, 305, 309, 316, 319, 323, 337, 344, 350, 356, 364, 373, 384, 414, 439, 443, 449, 486, 499, 509, 520, 535, 548, 579]}, "dispersion_cm-1": {"(ζ, 0, 0)": {"ζ = 0": [-114, -112, -59, 0, 0, 0, 76, 78, 79, 99, 106, 119, 119, 121, 130, 136, 139, 139, 149, 168, 181, 183, 193, 193, 197, 205, 205, 216, 229, 251, 251, 259, 273, 274, 293, 295, 308, 308, 314, 314, 315, 324, 328, 333, 350, 368, 368, 397, 397, 421, 424, 426, 434, 486, 503, 517, 522, 522, 549, 568], "ζ = 3/4*": [-112, -97, -79, 59, 65, 72, 79, 80, 86, 95, 101, 105, 114, 122, 127, 134, 142, 146, 147, 166, 168, 172, 182, 188, 198, 200, 202, 205, 216, 243, 244, 267, 270, 277, 286, 295, 301, 306, 310, 312, 317, 325, 336, 342, 351, 354, 360, 379, 389, 407, 441, 443, 450, 487, 495, 512, 524, 529, 549, 579], "ζ = 3/2": [-115, -109, -73, 63, 63, 73, 80, 83, 89, 91, 93, 94, 110, 130, 131, 136, 144, 145, 160, 166, 166, 174, 179, 183, 191, 196, 199, 208, 217, 241, 248, 263, 274, 285, 288, 293, 301, 305, 309, 316, 319, 323, 337, 344, 350, 356, 364, 373, 384, 414, 439, 443, 449, 486, 499, 509, 520, 535, 548, 579]}, "(ζ, ζ, 0)": {"ζ = 0": [-114, -112, -59, 0, 0, 0, 76, 78, 79, 99, 106, 119, 119, 121, 130, 136, 139, 139, 149, 168, 181, 183, 193, 193, 197, 205, 205, 216, 229, 251, 251, 259, 273, 274, 293, 295, 308, 308, 314, 314, 315, 324, 328, 333, 350, 368, 368, 397, 397, 421, 424, 426, 434, 486, 503, 517, 522, 522, 549, 568], "ζ = 1/3*": [-115, -108, -71, 49, 59, 70, 79, 83, 88, 94, 99, 103, 115, 116, 121, 129, 136, 146, 162, 168, 169, 176, 184, 191, 192, 200, 206, 208, 219, 242, 245, 263, 274, 276, 292, 298, 299, 308, 312, 314, 319, 326, 337, 345, 347, 357, 359, 379, 387, 416, 439, 441, 447, 481, 499, 514, 522, 535, 543, 577], "ζ = 3/8*": [-115, -108, -72, 53, 65, 69, 78, 82, 88, 93, 97, 102, 114, 122, 125, 130, 137, 145, 161, 168, 169, 175, 182, 190, 191, 200, 203, 207, 218, 242, 246, 263, 274, 278, 291, 297, 300, 306, 311, 314, 320, 325, 338, 343, 348, 357, 359, 377, 385, 415, 439, 441, 449, 483, 499, 513, 522, 534, 545, 578], "ζ = 1/2": [-115, -109, -73, 63, 63, 73, 80, 83, 89, 91, 93, 94, 110, 130, 131, 136, 144, 145, 160, 166, 166, 174, 179, 183, 191, 196, 199, 208, 217, 241, 248, 263, 274, 285, 288, 293, 301, 305, 309, 316, 319, 323, 337, 344, 350, 356, 364, 373, 384, 414, 439, 443, 449, 486, 499, 509, 520, 535, 548, 579]}, "(0, 0, ζ)": {"ζ = 0": [-114, -114, -105, 0, 0, 0, 76, 78, 78, 99, 106, 119, 119, 121, 130, 130, 139, 139, 152, 168, 168, 181, 193, 193, 204, 205, 205, 216, 216, 251, 251, 259, 259, 274, 295, 295, 308, 308, 314, 314, 316, 328, 333, 333, 350, 368, 368, 397, 397, 421, 424, 434, 434, 466, 517, 517, 522, 522, 565, 568], "ζ = 3/4*": [-107, -95, -95, 48, 48, 74, 88, 88, 89, 102, 102, 105, 110, 118, 118, 123, 143, 143, 148, 165, 165, 181, 181, 186, 201, 201, 205, 212, 212, 244, 244, 269, 278, 278, 288, 301, 303, 303, 310, 313, 313, 334, 339, 339, 350, 359, 359, 386, 386, 397, 442, 442, 448, 488, 501, 501, 528, 528, 554, 576], "ζ = 3/2": [-117, -77, -77, 63, 63, 79, 83, 83, 84, 100, 100, 103, 118, 118, 120, 148, 148, 154, 159, 159, 176, 176, 177, 183, 191, 191, 193, 205, 205, 248, 248, 266, 269, 269, 272, 293, 294, 294, 306, 306, 309, 327, 334, 334, 360, 361, 361, 386, 386, 408, 444, 444, 450, 495, 502, 502, 526, 526, 553, 584]}}, "density_of_states": {"bin_width_cm-1": 40, "percent_of_modes": [1, 6, 11, 9, 11, 6, 8, 12, 8, 5, 3, 4, 5, 5, 2], "percent_imaginary": 5.0}, "mean_frequency_cm-1": null, "zero_point_energy_meV_per_atom": null, "vibrational_entropy_J_per_K_mol_atoms": null, "isochoric_heat_capacity_J_per_K_mol_atoms": null}, "structure": {"cell": {"a": 10.299, "c": 11.44}, "sites": [["La", "18f", 0.0394, 0.2662, 0.203], ["Sn", "3a", 0, 0, 0], ["Sn", "3b", 0, 0, 0.5], ["O", "18f", 0.0274, 0.1756, 0.8899], ["O", "18f", 0.0363, 0.2359, 0.4068]], "relaxed_in": "r²SCAN", "starting_structure": "a calculated one from the Alexandria database"}, "ground_state": {"method": "r²SCAN", "program": "our DFT code", "energy_above_hull_meV_per_atom": 104, "magnetic_order": "none"}, "notes_on_the_results": {"notes": ["There are imaginary modes at 4 of the 4 wavevectors that were calculated. The lowest calculated mode is 119i cm⁻¹ at q = (1/2, 0, 1/2). It has 73% of its kinetic energy on O and 23% on Sn, and moves the atoms mostly perpendicular to c. O moves furthest. So the crystal would distort at 0 K, unless zero-point motion prevents it. Heat can make such a structure stable, which harmonic phonons can't show.", "The optical frequencies at Γ are without the shift of the longitudinal modes, which takes none above the highest.", "The sums over the modes don't count as values, since they need every mode to be real. With every imaginary mode, which is 5.0% of all, taken as a real one of the same size, the sums over the zone give a mean frequency of 259 cm⁻¹, a zero-point energy of 48.2 meV per atom, and at 298 K an entropy of 25.9 and a heat capacity of 21.4 J/(K·mol of atoms). The lowest gap in the spectrum runs from 229 to 237 cm⁻¹."]}, "run_times": {"this_property": ["Our DFT code, r²SCAN single point (20 atoms, 4×4×4 k-mesh): 13 s on 4 vCPUs (AMD EPYC).", "Our DFT code, r²SCAN single point, 95 runs: from 16 s (20 atoms, 4×4×4 k-mesh) to 52 s (40 atoms, 32 k-points) on 16 vCPUs (AMD EPYC), summing to 54 min.", "Our DFT code, r²SCAN DFPT permittivity and Born charges with their ground state (20 atoms, 54 k-points, further k-points of its own for the field's response): 26 s on 16 vCPUs (AMD EPYC).", "phonopy, phonon spectrum and thermal properties from given force constants (20 atoms): 10 s on 4 vCPUs (Intel Xeon).", "phonopy, phonon density of states from given force constants (20 atoms): 2 s on 4 vCPUs (Intel Xeon).", "phonopy, phonon dispersion from given force constants (20 atoms): 2 s on 4 vCPUs (Intel Xeon).", "Together these used 14 vCPU-hours."]}}